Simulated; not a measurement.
{"formula": "Zr4V4Ni3Ru", "space_group": "Amm2", "property": "magnetocrystalline anisotropy and orbital moments", "method": {"name": "r²SCAN with spin–orbit coupling, in the projected form, by second variation, summed by tetrahedra, without the spins' canting", "program": "dft", "known_error": "On 20 ferromagnetic metals in our tests, given their measured structures and orders, it had the measured easy direction for 16 and the anisotropy constant within a factor of two for 10, but another order can reverse its sign. r²SCAN has no unique form for spins that can tilt. On 60 random magnets with small cells, in the DFT code but with smearing, older PAW data and coarser k-meshes, the spin–orbit part in its multicollinear form, which we trust less, differed from the projected form's by a median of 21%, and had the other sign for 6."}, "notes": ["The anisotropy is for 0 K, and includes the dipolar energy. We haven't tested the orbital moments against measurements.", "An element's sites are numbered as they come in the structure.", "The remaining notes are on the crystal's structure and ground state.", "r²SCAN can give a metal moments that are too large, or that the real one lacks, and can choose the wrong order."], "caution": "Some of these results are doubtful; see the notes after them.", "structure": {"cell": {"a": 8.372, "b": 5.1, "c": 8.737}, "sites": [["Zr", "4c", 0.191, 0, 0], ["Zr", "4c", 0.3193, 0, 0.3324], ["V", "4c", 0.266, 0, 0.6686], ["V", "4d", 0, 0.2488, 0.253], ["Ni", "2b", 0.5, 0, 0.8397], ["Ni", "4e", 0.5, 0.2443, 0.0828], ["Ru", "2a", 0, 0, 0.4992]], "relaxed_in": "r²SCAN", "starting_structure": "a calculated one, made by putting other elements into a structure from the Materials Project or the Crystallography Open Database and relaxing it with the learned potential PET-OMat"}, "values": {"anisotropy_constant_MJ_per_m3": 0.042, "anisotropy_energy_meV_per_magnetic_atom": 0.025, "easy_axis": "a", "hard_axis": "b", "direction_is_clear_of_the_k_point_error": false, "spin_magnetisation_T": 0.2, "orbital_moments_μB": {"spins along a": {"Zr1": -0.001, "V1": -0.037, "V2": -0.004, "Ni1": 0.02, "Ni2": 0.021, "Ru": -0.001}, "spins along c": {"Zr1": -0.003, "V1": -0.015, "V2": -0.006, "Ni1": 0.021, "Ni2": 0.018, "Ru": 0.005}}}, "ground_state": {"method": "r²SCAN", "program": "dft", "energy_above_hull_meV_per_atom": 60, "magnetic_order": "ferrimagnetic", "kind_of_order_is_decided_in_this_method": false}, "notes_on_the_results": {"notes": ["Spin–orbit coupling is added to the collinear state by second variation. In r²SCAN the spin moments within atomic spheres are Zr2 0.09, V1 1.07, V2 −0.28, Ni1 0.34, Ni2 0.33 μB. The magnetic atoms are taken to be those of V1.", "The easiest direction comes out as a. Spins along c cost 0.0246 meV per magnetic atom more, and along b, the hardest, 0.0585. The barrier between the first two is K = 0.042 MJ/m³, to within about 0.044 from the k-points and how they are summed. K is too near its error, so which direction is easier isn't settled.", "In meV per magnetic atom, the energy along c less that along a is made of +0.0326 from spin–orbit coupling in second variation with smearing, −0.0044 from removing the smearing and −0.0036 from the dipolar fields between the atoms (without a sample's shape). Half the change in each element's spin–orbit energy is Zr +0.0936, V +0.0370, Ni −0.0148, Ru −0.0825. That splits what two elements cause together equally between them, and would add up to the first part if second order were exact.", "Orbital moments are means over a site's atoms, projected on orthogonalised (Löwdin) atomic orbitals, in second variation, and positive where parallel to the atom's spin.", "The anisotropy field 2|K|/M would be 0.53 T and the hardness 1.15, but no field, magnetic hardness or energy product is given as a value, since K's sign isn't settled.", "The elements' parts nearly cancel, so second variation may be far off a self-consistent result.", "The dipolar part is summed over the spin density of the run without spin–orbit coupling. It leaves out each atom's field on itself, taking an atom to be all the points that lie nearest to it. With touching spheres as the atoms, it would be −0.0060 meV per magnetic atom, in place of −0.0036.", "In its projected form, r²SCAN sees the spin density only along the direction that is being tested, so a tilt of the spins away from that direction has no exchange field. Symmetry lets the spins cant when they lie along some of these directions. The projected form leaves out the energy of that canting, which can exceed the whole anisotropy, and reverse its sign.", "The finest k-mesh has 2,048 points. The directions' energies are summed on it by tetrahedra, which have no smearing but converge more slowly with the k-mesh. The density, the spin and orbital moments and the elements' shares have a Gaussian smearing of 0.1 eV. The PAW data and the cutoff, of 528 eV, are the defaults of the DFT code.", "The remaining notes are on the crystal's structure and ground state.", "The magnetic order is undecided, since the lowest states are too close to rank with confidence."]}, "run_times": {"this_property": ["r²SCAN single point (12 atoms, 256 k-points, spin-polarised): 96 s on 8 vCPUs (Intel Xeon).", "NumPy and SciPy, dipolar sum over the spin density: 8 s on 8 vCPUs (Intel Xeon).", "r²SCAN single point with force-theorem magnetic anisotropy, continued from the converged state (12 atoms, 256 k-points, 2,048-point k-mesh for the non-self-consistent bands, spin-polarised): 16 min on 8 vCPUs (Intel Xeon).", "Together these used 2.4 vCPU-hours."]}}